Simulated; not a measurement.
{"formula": "MnFeF4", "space_group": "Pnc2", "property": "magnetic ground state among collinear orders", "method": {"name": "r²SCAN+U (U = 1.7 eV on Mn and 2.5 eV on Fe)", "program": "dft", "known_error": "On oxides and halides with a U in our tests, it told rightly whether a magnet has a net moment or is an antiferromagnet in 158 of 184, missed measured ordered moments by 0.3 μB on average, and gave an order to 10 of 11 that really have none. Its competing phases and elements may have used any of our builds. Put on one zero, their energies agreed within 0.13 meV per atom in nine of ten, but about one magnetic run in fifty ended in another state."}, "notes": ["The moments are spins alone, and a site's is that within a sphere whose radius is about 0.4 of its atom's shortest bond.", "In our tests on five chlorides and bromides, the gap in r²SCAN with a U was up to 1.5 eV too narrow. We have tested no fluoride, whose gap may be several eV too narrow."], "caution": "Some of these results are doubtful; see the notes after them.", "structure": {"cell": {"a": 5.415, "b": 4.881, "c": 5.722}, "sites": [["Mn", "2a", 0, 0, 0], ["Fe", "2b", 0.5, 0, 0.3231], ["F", "4c", 0.1707, 0.222, 0.2804], ["F", "4c", 0.3352, 0.7326, 0.5532]], "relaxed_in": "r²SCAN+U (U = 1.7 eV on Mn and 2.5 eV on Fe)", "starting_structure": "a calculated one from the Alexandria database"}, "values": {"magnetic_order": "antiferromagnetic", "kind_of_order_is_decided_in_this_method": true, "net_moment_μB_per_formula_unit": 0.0, "site_moments_μB": {"Mn": [4.22, -4.22], "Fe": [3.49, -3.49]}, "list_of_orders": [{"order": "the ground state's order (spins opposed in none of the Fe–Mn pairs at 3.28 Å, all of the Mn–Mn pairs at 3.76 Å, all of the Fe–Mn pairs at 3.78 Å and none at 4.73 Å)", "energy_meV_per_magnetic_atom": -18.6}, {"order": "spins opposed in half of the Fe–Mn pairs at 3.28 Å, all of the Mn–Mn pairs at 3.76 Å, half of the Fe–Mn pairs at 3.78 Å and half at 4.73 Å", "energy_meV_per_magnetic_atom": -13.7}, {"order": "spins opposed in none of the Fe–Mn pairs at 3.28 Å, half of the Mn–Mn pairs at 3.76 Å, half of the Fe–Mn pairs at 3.78 Å and all at 4.73 Å", "energy_meV_per_magnetic_atom": -9.7}, {"order": "spins opposed in all of the Fe–Mn pairs at 3.28 Å, all of the Mn–Mn pairs at 3.76 Å, none of the Fe–Mn pairs at 3.78 Å and all at 4.73 Å", "energy_meV_per_magnetic_atom": -8.8}, {"order": "Fe opposed to Mn (spins opposed in all of the Fe–Mn pairs at 3.28 Å, none of the Mn–Mn pairs at 3.76 Å, all of the Fe–Mn pairs at 3.78 Å and all at 4.73 Å)", "energy_meV_per_magnetic_atom": -8.0}, {"order": "parallel spins", "energy_meV_per_magnetic_atom": 0}]}, "ground_state": {"method": "r²SCAN+U", "program": "dft", "energy_above_hull_meV_per_atom": 16}, "notes_on_the_results": {"notes": ["By their coarse meshes of k-points, the list's energies can be several meV off.", "Another structure of this formula, one built by analogy with a form of MgMnF₄, in space group P2_1/c, lies 15 meV per atom below the crystal.", "Spins are parallel out to 3.28 Å, and opposed in all of the Fe–Fe pairs at 3.76 Å and in all of the Mn–Mn pairs at 3.76 Å. The spins form alternating (010) layers, 2.4 Å apart.", "This is the lowest state found from 19 collinear starts. The list's distances and energies, per Mn or Fe atom, are from rougher runs with fewer k-points, on the structure relaxed from parallel spins. With the full k-points, and relaxed only where that promised a gain, this state lies 18.6 meV per Mn or Fe atom below parallel spins. Relaxing this order promised next to no gain, so its structure is the one to which the parallel start relaxed. The list leaves out further states, from −9.6 up.", "The electrons with a U may settle in several states, and this is the lowest that a search found in this cell."]}}